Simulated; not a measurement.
{"formula": "Ca4GeP4", "space_group": "P4_2/nmc", "property": "point defect", "of": {"defect": "Ge on P's site"}, "method": {"name": "DD-RSH-CAM supercell at one k-point, with the atoms held where r²SCAN left them after a search in PBEsol, and corrected for its size", "program": "VASP 6.6.1, with our DFT code for the band gap and the permittivities, and pydefect 0.10.1 for the correction"}, "notes": ["Charges from +3 to −1 were calculated, in a supercell of 54 atoms whose images lie 10.4 Å apart. There, at one mean-value k-point, away from Γ, VASP relaxed 17 defect structures with PBEsol, and then, with r²SCAN, the best at each charge that the defect held. A relaxation stops, often at its first step in the second functional, once it is predicted to gain under 4 meV more in the first or 8 meV in the second, and that gain is counted. One that runs out of steps may have up to 50 meV left. The size correction (after Kumagai and Oba) uses a static permittivity of 15.6 to 17.4 by axis, from our DFT code's perturbation theory with r²SCAN. That functional gives this crystal a direct gap of only 0.42 eV, so the permittivity is a rough one, from a coarse k-mesh that avoids the points of high symmetry."], "caution": "Some of these results are doubtful; see the notes after them.", "values": {"host_band_gap_eV": 0.96, "stable_charges": null, "transition_levels": [{"charges": "+3/0", "above_valence_band_eV": null, "below_conduction_band_eV": null}]}, "structure": {"origin_choice": 2, "cell": {"a": 8.295, "c": 6.191}, "sites": [["Ca", "8g", 0.25, 0.0184, 0.5696], ["Ge", "2a", 0.75, 0.25, 0.75], ["P", "8g", 0.25, 0.517, 0.0369]], "relaxed_in": "r²SCAN", "starting_structure": "a calculated one from the Alexandria database"}, "ground_state": {"method": "r²SCAN", "program": "our DFT code", "energy_above_hull_meV_per_atom": 26, "magnetic_order": "none"}, "notes_on_the_results": {"notes": ["Those differ slightly, which adds to the error of any difference between the runs, and can by itself fail a check.", "VASP then ran DD-RSH-CAM on five of the defect's structures and on the perfect cell, with the atoms held. Those are the states that were stable in r²SCAN or might become so, and the hybrid hasn't tested any other charge. The valence-band top is the perfect cell's highest level, moved by r²SCAN's step from its k-point to the true top, and the gap of 1.0 eV is DD-RSH-CAM's by our DFT code. DD-RSH-CAM's share of exact exchange falls from 100% at short range to 12% at long range, which is the inverse of the crystal's electronic permittivity, and is half way between at 0.4 Å.", "As the Fermi level rises through the gap, the defect's charge seems to go from +3 to 0. (+3/0) isn't settled: at a charge of +2, its electron might trap itself in so polar a crystal, and no distortion that would trap it was calculated. Whatever that state's energy, the charges +3 and +1 cross 0.47 eV above the valence-band top and 0.49 eV below the conduction-band bottom. The charge of 0 may not be stable at all, since the state at a charge of +2 may lie lower. No negative state was found to be stable in the gap (though the crossing (0/−1) lies only 0.16 eV inside the conduction band).", "Counting from the valence-band top, the study from r²SCAN's energies, in HSE06's gap of 0.8 eV, has (+3/+1) at 0.27 eV; (+1/0) at 0.29 eV. That puts (+3/+1) 0.54 eV and (+1/0) 0.51 eV below HSE06's conduction-band bottom.", "At a charge of 0, with one unpaired electron and 62% of the atoms' spin on one Ge, it has 1 Ge at 2.45 Å and 6 Ca at 2.98 to 3.29 Å, where P had 1 Ge at 2.34 Å and 6 Ca at 2.91 to 3.31 Å. At a charge of +3, it has 3 P at 2.38 to 2.53 Å and 2 Ca at 2.79 to 3.06 Å, where P had 1 Ge at 2.34 Å and 6 Ca at 2.91 to 3.31 Å (of which 4 Ca are now 3.32 to 5.26 Å away and 1 Ge is now 2.99 Å away), and lies 2.2 Å off the site, and one Ca atom has moved 0.8 Å away from the defect's site.", "Not every starting structure settled in the search for a distortion that traps a hole at a charge of −1, so a lower state at a charge of 0 may have been missed.", "These further numbers aren't settled. By DD-RSH-CAM's own states, at +3, +2, +1, 0 and −1, (+3/0) lies 0.44 eV above the valence-band top, and (+3/+2) lies 0.01 eV inside the conduction band.", "By a count of its electrons this Ge is a single acceptor, with a closed shell at a charge of −1. That misses being stable by no more than this method can err, so it may well be stable. No charge more positive than +3 was calculated, though it may reach one, so a level may be missing. At a charge of +3 it has moved so far that it is really an interstitial beside a vacancy. Only the nearest neighbours are listed, so longer bonds may be left out.", "In r²SCAN another spin lay about as low at a charge of +1. The hybrid wasn't run with that spin, so such a charge may be more stable than it seems here.", "The remaining notes are on the crystal's structure and ground state.", "The crystal lies 26 meV per atom above another structure of this formula, one built by analogy with a form of Ca₄SiP₄, in space group P-43n.", "In r²SCAN, a gap as narrow as this crystal's is often half the real one, or less."], "on_the_method": {"known_error": "This sort of defect wasn't checked systematically, but donors' levels deeper than 0.1 eV were 0.4 eV from measured ones on average, and anion vacancies' 0.2 eV."}}, "run_times": {"this_property": ["Our DFT code, r²SCAN DFPT permittivity and Born charges with their ground state (18 atoms, 96 k-points, further k-points of its own for the field's response): 68 s on 16 vCPUs (AMD EPYC).", "Our DFT code, RPA@r²SCAN dielectric matrix at one q-point with its ground state (18 atoms, 2 k-points, 1,777 empty bands, 150 eV screening cutoff): 45 s on 16 vCPUs (AMD EPYC).", "Our DFT code, DD-RSH-CAM single point (18 atoms, 54 k-points): 2.4 min on 16 vCPUs (AMD EPYC).", "Our DFT code, DD-RSH-CAM's screened stand-in single point with band energies (18 atoms, 54 k-points, bands at 2 k-points): 4.1 min on 16 vCPUs (Intel Xeon).", "Our DFT code, r²SCAN single point (18 atoms, 24 k-points): 12 s on 4 vCPUs (AMD EPYC).", "Our DFT code, HSE06 single point with band energies (18 atoms, 54 k-points, bands at 2 k-points): 2.9 min on 16 vCPUs (AMD EPYC).", "Our DFT code, r²SCAN single point with band energies (18 atoms, 54 k-points, bands at 4 k-points): 13 s on 4 vCPUs (AMD EPYC).", "Our DFT code, r²SCAN DFPT permittivity and Born charges with their ground state (18 atoms, 36 k-points): 2.4 min on 16 vCPUs (AMD EPYC).", "Our DFT code, r²SCAN DFPT Γ-point phonons with their ground state (18 atoms, 36 k-points): 11 min on 16 vCPUs (AMD EPYC).", "pydefect, finite-size charge corrections, 23 runs: 2 to 3 s each on 4 vCPUs, summing to 47 s.", "Its runs, timed or not, include those on the perfect crystal, and the semilocal search for the defect's structures."]}}